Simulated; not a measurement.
{"formula": "Rb2MgCdCl6", "space_group": "R-3m", "property": "electric field gradients and quadrupole couplings", "method": {"name": "r²SCAN+rVV10", "program": "dft", "known_error": "In our tests on 74 crystals, 83 quadrupole couplings of various elements lay typically 10% from the measured ones, and within 25% four times in five, though small ones can be far off."}, "notes": ["The gradients are for atoms at rest. Vzz is the tensor's principal value of largest size. A coupling is the size of eQVzz/h, for the isotope's tabulated quadrupole moment Q (Stone, IAEA, INDC(NDS)-0833, 2021). A site's number counts its element's sites in the structure's order.", "The remaining notes are on the crystal's structure and ground state.", "The gap of a halide in r²SCAN+rVV10 is typically 25 to 35% too narrow, by our tests."], "values": {"sites": {"Rb1": {"Vzz_1e21_V_per_m2": 0.95, "asymmetry": 0.0, "isotope": "87Rb", "quadrupole_coupling_size_MHz": 3.07, "highest_NQR_line_MHz": 1.54}, "Rb2": {"Vzz_1e21_V_per_m2": 0.73, "asymmetry": 0.0, "isotope": "87Rb", "quadrupole_coupling_size_MHz": 2.34, "highest_NQR_line_MHz": 1.17}, "Mg1": {"Vzz_1e21_V_per_m2": -0.051, "asymmetry": 0.0, "isotope": "25Mg", "quadrupole_coupling_size_MHz": 0.245, "highest_NQR_line_MHz": 0.073}, "Mg2": {"Vzz_1e21_V_per_m2": 0.044, "asymmetry": 0.0, "isotope": "25Mg", "quadrupole_coupling_size_MHz": 0.214, "highest_NQR_line_MHz": 0.064}, "Cd": {"Vzz_1e21_V_per_m2": -1.03, "asymmetry": 0.0}, "Cl1": {"Vzz_1e21_V_per_m2": -5.37, "asymmetry": 0.64, "Vzz_axis": "at right angles to c", "isotope": "35Cl", "quadrupole_coupling_size_MHz": 10.6, "highest_NQR_line_MHz": 5.66}, "Cl2": {"Vzz_1e21_V_per_m2": 9.79, "asymmetry": 0.04, "Vzz_axis": "along its bonds to Cd and Mg", "isotope": "35Cl", "quadrupole_coupling_size_MHz": 19.3, "highest_NQR_line_MHz": 9.67}}}, "structure": {"cell": {"a": 7.141, "c": 36.244}, "sites": [["Rb", "6c", 0, 0, 0.1259], ["Rb", "6c", 0, 0, 0.2904], ["Mg", "3a", 0, 0, 0], ["Mg", "3b", 0, 0, 0.5], ["Cd", "6c", 0, 0, 0.413], ["Cl", "18h", 0.1635, 0.8365, 0.4592], ["Cl", "18h", 0.162, 0.838, 0.0397]], "relaxed_in": "r²SCAN+rVV10", "starting_structure": "a calculated one from the Alexandria database"}, "ground_state": {"method": "r²SCAN+rVV10", "program": "dft", "energy_above_hull_meV_per_atom": 18, "magnetic_order": "none"}, "notes_on_the_results": {"notes": ["By Löwdin's projections, Cl1's p orbital along the axis of Vzz holds 1.96 electrons, and the two across it 1.89 each on average; Cl2's p orbital along the axis of Vzz holds 1.84 electrons, and the two across it 1.96 each on average. These counts move charge from anions to cations, so they compare only between sites with like neighbours, and to about 0.03 electron. In our tests an imbalance of under 0.2 electron followed the gradient poorly."]}, "run_times": {"this_property": ["r²SCAN+rVV10 single point with electric field gradients (20 atoms, 81 k-points): 16 s on 16 vCPUs (Intel Xeon).", "r²SCAN+rVV10 single point (20 atoms, 81 k-points): 13 s on 16 vCPUs (Intel Xeon).", "Together these used 7.7 vCPU-minutes."]}}